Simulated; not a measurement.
{"property": "core-level binding energies and their shifts (XPS)", "surface": "hydroxylated α-Al₂O₃(0001), with 15.3 bridging OH per nm²", "species": "Zr(OMe)4 (tetramethoxozirconium), adsorbed whole. Its Zr is bonded to 3 O of the surface. It accepts 3 hydrogen bonds.", "structure_from": "r²SCAN+rVV10 in our DFT code relaxed it, after a search with a learned potential. It's the lowest structure found in which the adsorbate stays whole, and its reactions, which may lead lower, weren't searched for. In that functional it lies at -1.95 eV from the clean slab and the free adsorbate.", "series": ["Core levels after adsorption of compounds of Zr on hydroxylated α-Al₂O₃(0001), with 15.3 bridging OH per nm², changing the ligands", "Core levels after adsorption of the compounds M(OMe)4 on hydroxylated α-Al₂O₃(0001), with 15.3 bridging OH per nm², changing the central atom M"], "slab": "The slab was cut from the bulk crystal, with 4 Al–O₃–Al layers, of which the lowest is held. Each outer Al was replaced by three H. Its back is bare and relaxed. Here its cell has 49 Al, 88 O, 33 H, Zr and 4 C in all, on 1.37 nm², which makes 0.73 of the added species per nm².", "definition": "A binding energy is the energy that takes one electron out of that atom's core shell, with the other electrons relaxed and the nuclei held, as in the main line of an X-ray photoelectron spectrum (XPS). It counts from the clean face's vacuum level, with the substrate's own lines held where they are on the clean face, as spectra are aligned in practice. A measured spectrum counts from the sample's Fermi level, and so lies several eV lower, so it's the distances between the lines here, the substrate's included, that compare with one. A shift is this line less the other, so that a positive one is a higher binding energy. Its initial-state part is the change in the depth of the shell's Kohn–Sham level without a hole, and its final-state part is the rest, which is negative where the hole is better screened. Satellites, multiplets and vibrations are left out.", "method": "Plane-wave PAW DFT in VASP 6.6.1, in r²SCAN, HSE06 and PBEsol, all on that one structure, with a cutoff of 450 eV, real-space projectors, Gaussian smearing of 0.05 eV, the Γ point, and the Coulomb kernel cut off across the vacuum. The PAW files are Al_GW, O, H, Zr_sv and C. Each energy is the difference of two self-consistent total energies, with and without the hole (ΔSCF). The hole is spherical and has no spin, and the rest of the core is frozen. The runs have no spin. The electron leaves the slab. Our own classical correction turns the thin slab, with a hole in every cell, into a thick solid with one hole. It treats the hole as a charge in a layered dielectric (after Komsa and Pasquarello, Phys. Rev. Lett. 110, 095505, 2013), whose permittivity is the slab's own answer to a field in r²SCAN. With a hole the bands' fillings are held, with few or no empty bands, so VASP's warnings of too few bands and of their order are expected. The energy is minimised until a step gains under 3 meV, or for at most 16 steps (twice, if those still gain over 30), in PBEsol from the ground state's orbitals, and then in each other functional from the last one's. That aims at the state which grows out of the ground state, though where the hole pulls an empty level down, electrons can drift into it. Charges are Bader's, from critic2, and count the hole's own. They're only a rough guide to a shift, since a hole makes its atom's basin swell, and the border between two atoms of one element moves easily. So a species' gain of Bader electrons overstates what the hole draws from the slab, most of all where its atom is bonded to the surface. A bond here is a distance within about 0.4 Å of the sum of two covalent radii.", "scale": "The calculation gives only differences, so each functional is made to match one measured line of each element, which no shift depends on: Zr 3d5/2 at 178.8 eV from the Fermi level in zirconium (as given by the X-Ray Data Booklet), with HSE06 made to match r²SCAN on ZrCl4 gas instead; O 1s at 539.9 eV in H2O gas (as given by Ozaki et al., 2016); C 1s at 290.84 eV in CH4 gas (as given by Wang and Chong, 2025); Al 2p3/2 at 72.7 eV from the Fermi level in aluminium (as given by Preobrajenski et al., 2021), with HSE06 made to match r²SCAN on AlCl3 gas instead. ", "known_errors": "Our lab check was on OH, water and small molecules on oxides, half of them on TiO₂. r²SCAN missed 14 measured shifts between two lines of one element in one sample by 0.30 eV on average, or 11% of their mean size (HSE06 by 0.31 eV and PBEsol by 0.29 eV), and by 1.1 at most, and had the right sign in 14 of the 14 of 0.2 eV or more. It missed 4 distances between lines of unlike elements by 0.34 eV on average, or 0.16% (HSE06 by 0.26 eV and PBEsol by 0.53 eV), and by 0.5 at most. That met our own marks. It had no case like this one, with such a species on this sort of substrate, so these values' errors may be larger. A transition metal's own line in a compound is less sure: r²SCAN missed 6 measured shifts of Ti, Cr, Fe and Co between gases by 0.45 eV on average, or 18% (HSE06 by 0.30 eV). The scale of Zr and Al is set in a metallic crystal, and carries over to other materials less well. On such scales r²SCAN's binding energies of gases were off from measurements by -0.1 to +0.1 eV for Sn, -1.2 to -0.3 eV for Ti, -1.1 to -0.3 eV for Cr, +0.3 to +0.4 eV for Fe and +0.2 to +0.9 eV for Co (at most 0.3%), and no other element was tested. A distance between such a line and another element's has that error too, and shifts between like compounds should be surer. On the molecules by which we chose the PAW files, r²SCAN's shifts differed on average from those of all-electron PySCF, whose whole core relaxes, by 0.05 eV for Zr (2%; 4 molecules; 0.05 eV in the final-state part alone), 0.03 eV for O (2%; 8 molecules; 0.05 eV in the final-state part alone), 0.05 eV for C (1%; 10 molecules; 0.03 eV in the final-state part alone) and 0.15 eV for Al (6%; 6 molecules; 0.09 eV in the final-state part alone). In tests on a few insulators and semiconductors, a line moved by 0.03 eV on average and 0.16 at most with the holes twice as far apart, at the same coverage (21 holes, in PBEsol); by 0.03 eV on average and 0.10 at most with a thicker slab (9 holes, in PBEsol); by 0.01 eV on average and 0.08 at most with a finer k-mesh (15 holes, in PBEsol); by 0.03 eV on average and 0.13 at most with a cutoff of 600 eV and exact projectors (9 holes, in r²SCAN). Between our thin slabs of one compound, the distance of the substrate's own lines from each other varies by up to about 0.4 eV (0.7 in SrTiO₃). No shift of a surface species from a free molecule was checked against measurements, and such a one also has the error of the face's vacuum level. The lines are for this coverage, and include the field of the species in the other cells. In three PBEsol tests outside metals, a quarter of the coverage moved a line by 0.14 to 0.37 eV, or 14 to 27% of the species' change to the vacuum level. A line also depends on its structure: bonds 0.02 Å shorter moved one molecule's Hf 4f by 0.22 eV.", "substrate": {"about": "Its own lines are of a hole on one atom near the clean slab's middle, which is only 4 Å under its outermost atoms, moved by their initial-state shifts to the mean of that element's atoms there.", "binding_energy_eV": {"Al 2p3/2": {"r²SCAN": 77.52, "HSE06": 77.42, "PBEsol": 77.28}, "O 1s": {"r²SCAN": 534.24, "HSE06": 534.16, "PBEsol": 534.34}}, "standard_deviation_of_those_atoms'_levels_in_r²SCAN_eV": {"Al": 0.13, "O": 0.04}, "electronic_permittivity_in_the_slab's_middle_in_r²SCAN": 3.1, "change_of_the_vacuum_level_from_the_clean_face's_in_r²SCAN_eV": 0.59}, "lines": [{"line": "Zr 3d5/2", "atom": "Zr1", "which_is": "Zr in Zr(OMe)4, bonded to 4 O, and to 3 O of the surface", "atoms_like_it_with_itself": 1, "bond_lengths_ang": {"O": [1.95, 2.05, 2.07, 2.09], "surface O": [2.42, 2.43, 2.43]}, "height_over_the_clean_face's_outermost_heavy_atom_ang": 1.9, "binding_energy_eV": {"r²SCAN": 185.5, "HSE06": 185.55, "PBEsol": 185.14}, "shifts": [{"from": "free Zr(OMe)4's Zr bonded to 4 O", "eV": {"r²SCAN": -1.41, "HSE06": -1.43, "PBEsol": -1.44}, "initial-state_part_in_r²SCAN_eV": -0.4, "final-state_part_in_r²SCAN_eV": -1.01}], "in_r²SCAN": {"bader_charge_without_and_with_the_hole_e": [2.66, 2.7], "species'_gain_of_bader_electrons_with_the_hole": 0.25, "correction_for_the_hole's_images_already_included_eV": 2.58}}, {"line": "O 1s", "atom": "O2", "which_is": "O in Zr(OMe)4, bonded to C and Zr", "atoms_like_it_with_itself": 4, "bond_lengths_ang": {"C": [1.39], "Zr": [1.95]}, "height_over_the_clean_face's_outermost_heavy_atom_ang": 3.9, "binding_energy_eV": {"r²SCAN": 534.79, "HSE06": 534.7, "PBEsol": 534.97}, "shifts": [{"from": "the substrate's own line", "eV": {"r²SCAN": 0.55, "HSE06": 0.54, "PBEsol": 0.63}, "initial-state_part_in_r²SCAN_eV": 0.4, "final-state_part_in_r²SCAN_eV": 0.15}, {"from": "free Zr(OMe)4's O bonded to C and Zr", "eV": {"r²SCAN": -1.98, "HSE06": -2.07, "PBEsol": -1.92}, "initial-state_part_in_r²SCAN_eV": -1.16, "final-state_part_in_r²SCAN_eV": -0.82}], "in_r²SCAN": {"bader_charge_without_and_with_the_hole_e": [-1.21, -0.71], "species'_gain_of_bader_electrons_with_the_hole": 0.15, "range_of_the_like_atoms'_initial-state_shifts_from_this_one_eV": [-0.03, 0.13], "correction_for_the_hole's_images_already_included_eV": 2.72}}, {"line": "C 1s", "atom": "C3", "which_is": "C in Zr(OMe)4, bonded to 3 H and O", "atoms_like_it_with_itself": 4, "bond_lengths_ang": {"H": [1.1, 1.1, 1.1], "O": [1.4]}, "height_over_the_clean_face's_outermost_heavy_atom_ang": 3.3, "binding_energy_eV": {"r²SCAN": 290.13, "HSE06": 290.12, "PBEsol": 290.1}, "shifts": [{"from": "free Zr(OMe)4's C bonded to 3 H and O", "eV": {"r²SCAN": -1.77, "HSE06": -1.82, "PBEsol": -1.76}, "initial-state_part_in_r²SCAN_eV": -0.93, "final-state_part_in_r²SCAN_eV": -0.84}], "in_r²SCAN": {"bader_charge_without_and_with_the_hole_e": [0.56, -0.53], "species'_gain_of_bader_electrons_with_the_hole": 0.1, "range_of_the_like_atoms'_initial-state_shifts_from_this_one_eV": [-0.07, 0.1], "correction_for_the_hole's_images_already_included_eV": 2.65}}, {"line": "O 1s", "atom": "O4", "which_is": "surface O bonded to H and 2 Al, and to Zr of the species", "atoms_like_it_with_itself": 3, "bond_lengths_ang": {"H": [0.98], "Al": [1.86, 1.98], "species Zr": [2.43]}, "hydrogen_bonds": ["donated to O, 2.07 Å from the H", "donated to O, 2.07 Å from the H"], "height_over_the_clean_face's_outermost_heavy_atom_ang": 0.0, "binding_energy_eV": {"r²SCAN": 535.77, "HSE06": 535.72, "PBEsol": 535.74}, "shifts": [{"from": "the substrate's own line", "eV": {"r²SCAN": 1.53, "HSE06": 1.56, "PBEsol": 1.4}, "initial-state_part_in_r²SCAN_eV": 1.06, "final-state_part_in_r²SCAN_eV": 0.47}], "in_r²SCAN": {"bader_charge_without_and_with_the_hole_e": [-1.51, -0.94], "range_of_the_like_atoms'_initial-state_shifts_from_this_one_eV": [-0.08, 0.18], "correction_for_the_hole's_images_already_included_eV": 2.32}}], "agreement_of_the_functionals": {"shifts_whose_sign_they_agree_on": 5, "shifts_whose_sign_they_disagree_on": 0, "their_mean_span": "0.10 eV, or 7% of the shifts' mean size"}, "clean_face's_top_atoms'_binding_energies_in_r²SCAN_eV": ["O bonded to H and 2 Al, 0.0 Å deep: 535.89", "O bonded to 4 Al, 2.2 Å deep: 534.48"], "structure": {"about": "In Å, with z along the outward normal. The atoms with lines are numbered, and the rest of the species and the slab's nearest atoms follow.", "cell_ang": [[12.576, 0.0, 0.0], [-6.288, 10.891, 0.0], [0.0, 0.0, 23.0]], "atoms": ["Zr1 0.00 0.00 0.00", "O2 -0.05 -0.01 1.95", "C3 2.30 1.62 1.37", "O4 1.31 -0.57 -1.96", "C -0.07 0.04 3.34", "H 0.57 0.84 3.72", "H -1.09 0.21 3.71", "H 0.29 -0.91 3.77", "O 1.73 1.07 0.22", "H 3.24 2.12 1.12", "H 1.64 2.36 1.84", "H 2.51 0.85 2.12", "C -2.56 1.24 1.35", "O -1.84 0.93 0.19", "H -2.84 0.34 1.91", "H -3.48 1.77 1.08", "H -1.99 1.88 2.03", "C 0.32 -2.79 1.42", "O 0.26 -2.06 0.22", "H 0.46 -3.86 1.20", "H 1.17 -2.47 2.04", "H -0.59 -2.68 2.02", "H 2.11 0.01 -1.96", "H 0.55 -3.00 -1.05", "H -2.83 1.06 -1.11", "H 2.33 1.81 -1.13", "Al 1.73 -2.14 -2.88", "Al -0.04 -0.03 -3.29", "H -1.16 1.78 -1.93", "O -0.27 1.39 -1.96", "O -1.15 -0.94 -1.93", "H -0.80 -1.85 -1.97", "O 0.51 -3.20 -2.03", "O 2.34 2.06 -2.08", "O -3.12 0.93 -2.04", "O 0.36 -1.65 -4.13", "O 2.86 -1.18 -4.10", "O 1.12 1.08 -4.16", "O 3.24 -2.59 -2.00", "H -0.17 -5.39 -1.09", "O 4.17 -0.13 -1.99", "H 3.38 -2.39 -1.07", "H -1.42 -3.37 -1.83", "H 3.46 4.20 -1.11", "H -5.57 0.92 -1.09", "H -1.95 3.79 -1.08"]}, "run_times": ["the ground state of a slab in VASP, in PBEsol and then r²SCAN and then HSE06, with its answer to a field (175 atoms): 1,367 s on 16 vCPUs (AMD EPYC).", "a core hole of a slab in VASP, in PBEsol and then r²SCAN and then HSE06, 4 runs (175 atoms): 1,377 to 1,842 s each on 16 vCPUs (AMD EPYC)."]}